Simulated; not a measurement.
{"formula": "Si", "space_group": "Cmcm", "property": "spin–orbit splittings at the band edges", "method": {"name": "r²SCAN with spin–orbit coupling", "program": "dft", "known_error": "In our tests on 11 semiconductors with no atom heavier than tellurium, r²SCAN's split-off energies were typically 5% under the measured ones (in Carrier and Wei, arXiv:cond-mat/0403409), while its gaps are usually too narrow, and its spin splittings have had only one test against measurement (Sakano et al., arXiv:1205.3005)."}, "notes": ["The bands, and so the gap, were made self-consistent with spin–orbit coupling, with no atom moved.", "The crystal has an inversion, which with time reversal keeps every level twofold, so no band's spins are split.", "Coordinates of k are in the reciprocal axes of the conventional cell.", "The remaining notes are on the crystal's structure and ground state.", "A crystal with this formula and space group has been made, but this one began from another, predicted structure, and needn't have the same arrangement of atoms.", "The gap in r²SCAN is typically 20 to 30% too narrow, by our tests."], "caution": "The crystal's structure or ground state is in some doubt; see the notes after the results.", "values": {"r²SCAN_gap_without_the_coupling_eV": 1.16, "r²SCAN_gap_with_the_coupling_eV": 1.15, "valence_top_at": "Γ", "conduction_bottom_at": "near k = (0, 0.58, 0)", "valence_spin_splitting_meV": 0, "valence_spin_splitting_coefficient_α_eV_Å": 0, "conduction_spin_splitting_meV": 0, "conduction_spin_splitting_coefficient_α_eV_Å": 0}, "measured": ["Measured: band gap 1.3 eV (Si24, orthorhombic, direct, approximate value).", "Measured: band gap 1.29 eV (powder, optical absorption edge).", "Measured: band gap 1.3 eV (orthorhombic o-Si24 (CAS zeolite type), quasidirect, approximate)."], "structure": {"cell": {"a": 3.844, "b": 17.327, "c": 7.459}, "sites": [["Si", "4c", 0, 0.1985, 0.25], ["Si", "4c", 0, 0.7765, 0.25], ["Si", "8f", 0, 0.1312, 0.5205], ["Si", "8f", 0, 0.4428, 0.086]], "relaxed_in": "r²SCAN", "starting_structure": "a calculated one from the Open Quantum Materials Database"}, "ground_state": {"method": "r²SCAN", "program": "dft", "energy_above_hull_meV_per_atom": 48, "magnetic_order": "none"}, "notes_on_the_results": {"notes": ["Without the coupling, neither edge is a threefold level that lies clear of the other bands, so no split-off energy is given.", "The remaining notes are on the crystal's structure and ground state.", "Another structure of this formula, a measured one (COD 4104917) in space group Fd-3m, lies 48 meV per atom below the crystal."]}, "run_times": {"this_property": ["r²SCAN+SOC single point with band energies (12 atoms, 40 k-points, with a search for the band edges over many further k-points): 7 s on 16 vCPUs (AMD EPYC)."]}}